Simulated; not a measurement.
{"formula": "LaIrSn3", "space_group": "Pmn2_1", "property": "orbital make-up of the electronic states", "method": {"name": "r²SCAN, with Löwdin's projections of the states", "program": "our DFT code", "known_error": "In our tests on 61 crystals, our DFT code and VASP agreed within 0.05 eV on a centre and 1 point on a share nine times in ten, but another choice of orbitals often changes a share by 10 to 60% of itself, and typically moves a centre by 0.1 eV, or by 0.3 for an early metal's d and 0.7 for a metal's p."}, "notes": ["Our DFT code projects the states on free atoms' orbitals, made orthogonal by Löwdin's method, and our own script averages over energy, so counts and shares are approximate.", "A shell's centre is the mean energy of the middle 80% of its filled states, over all its element's atoms, and its marks are the means around their 10% and 90% points. Its count includes its share of the bonds, so a formally empty shell has one too.", "Energies are from the Fermi level, and states are counted down to −12 eV, or −17 for La 5d, Sn 5s and Sn 5p. A shell may have gaps between its marks, so its centre is a mean and needn't be a level. Weight in a distant band can pull a mark far out, and the centre too.", "Densities of states are of both spins, and are converged to about 5%, except beside narrow peaks and in dips. Those at the Fermi level are averaged over about 0.1 eV, so beside a steep edge they take in its tail.", "The rest of the states lies in shells that aren't named, such as most elements' outer s, or in no orbital, as between the atoms. Most metals' empty p shells aren't projected on, so their neighbours' counts and shares take in part of that weight.", "The d shell of La is wide enough to take in part of the neighbours' states, so its weight in the filled states and at the Fermi level can be too high.", "The f shell of La is empty in the free atom, so its count is mixed in from other states, and its weight in the filled states and at the Fermi level depends much on the projection.", "These states are calculated without spin–orbit coupling, which would split Ir 5d and Sn 5p."], "values": {"filled_shells": {"La 5d": {"electrons_per_atom": 2.2, "centre_eV": -2.43, "lower_mark_eV": -7.3, "upper_mark_eV": -0.4}, "La 4f": {"electrons_per_atom": 0.2, "centre_eV": -1.36, "lower_mark_eV": -4.5, "upper_mark_eV": -0.2}, "Ir 5d": {"electrons_per_atom": 8.2, "centre_eV": -2.7, "lower_mark_eV": -4.5, "upper_mark_eV": -1.0}, "Sn 5s": {"electrons_per_atom": 1.4, "centre_eV": -7.3, "lower_mark_eV": -9.3, "upper_mark_eV": -3.2}, "Sn 5p": {"electrons_per_atom": 2.5, "centre_eV": -2.68, "lower_mark_eV": -6.3, "upper_mark_eV": -0.6}}, "states_at_the_fermi_level_per_eV_per_atom": 0.35, "mean_states_per_eV_per_atom_in_ranges_from_the_fermi_level": {"−1.5 to 0 eV": 0.71, "−0.3 to 0 eV": 0.58, "0 to 0.3 eV": 0.29, "0 to 1.5 eV": 0.34}, "shares_at_the_fermi_level_percent": {"Sn 5p": 46, "La 5d": 18, "Ir 5d": 18, "Sn 5s": 7, "La 4f": 5, "the rest": 5}, "states_at_the_fermi_level_per_eV_per_atom_of_its_element": {"La 5d": 0.33, "La 4f": 0.089, "Ir 5d": 0.32, "Sn 5s": 0.044, "Sn 5p": 0.27}}, "structure": {"cell": {"a": 6.749, "b": 6.096, "c": 6.249}, "sites": [["La", "2a", 0, 0.1354, 0], ["Ir", "2a", 0, 0.6055, 0.2375], ["Sn", "2a", 0, 0.8946, 0.5386], ["Sn", "4b", 0.2408, 0.3353, 0.4376]], "relaxed_in": "r²SCAN", "starting_structure": "a calculated one from the Alexandria database"}, "ground_state": {"method": "r²SCAN", "program": "our DFT code", "energy_above_hull_meV_per_atom": 31, "magnetic_order": "none"}, "notes_on_the_results": {"notes": ["Within 1.5 eV of the Fermi level the density of states, per eV and atom and averaged over about 0.1 eV, is highest (0.88) at −1.05 eV. It stays above half of that from −1.73 to −0.03 eV, which reaches beyond those 1.5 eV. Within 1.5 eV of the Fermi level it is lowest (0.20) at +0.65 eV."]}, "run_times": {"this_property": ["Our DFT code, r²SCAN single point with density of states (10 atoms, 6×6×6 k-mesh, 1,210-point k-mesh for the density of states): 48 s on 16 vCPUs (AMD EPYC)."]}}